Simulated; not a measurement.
{"formula": "Au2BiTe", "space_group": "R-3m", "property": "relaxed structure and formation energy", "method": {"name": "r²SCAN+rVV10", "program": "dft"}, "notes": ["A learned potential took the relaxation's first steps, and DFT finished it. No distortion of lower symmetry was looked for, except any that an order of spins or orbitals brings, so the crystal may be unstable against one.", "The values with spin–orbit coupling rest on a further run, with no atom moved. All the others leave it out. In our tests on four compounds of Pb, formation energies lay 0.12 eV per atom below measured enthalpies on average without the coupling, and 0.03 below with it.", "The hull is built from a list of measured and predicted phases of these elements, in the same method. Most of those were relaxed by a learned potential and then loosely by DFT, which in a few left the potential's cell as it was.", "In our tests the cohesive energies of 22 transition metals missed by 0.4 eV per atom on average, and a compound carries its elements' errors in proportion.", "Without spin–orbit coupling, which lowers free atoms of Tl, Pb, Bi and Po, the cohesive energy is too high.", "The states at the Fermi level are averaged over about 0.1 eV.", "The formation energy is relative to fcc Au, rhombohedral Bi and trigonal Te.", "Our list of phases has no other structure of this formula, so none was compared."], "structure": {"cell": {"a": 4.142, "c": 19.674}, "sites": [["Au", "6c", 0, 0, 0.2477], ["Bi", "3a", 0, 0, 0], ["Te", "3b", 0, 0, 0.5]], "relaxed_in": "r²SCAN+rVV10", "before_relaxation": {"source": "a calculated one from the Alexandria database", "space_group": "R-3m", "cell": {"a": 4.191, "c": 20.072}, "sites": [["Au", "6c", 0, 0, 0.2473], ["Bi", "3a", 0, 0, 0], ["Te", "3b", 0, 0, 0.5]]}}, "values": {"formation_energy_eV_per_atom": -0.001, "energy_above_hull_meV_per_atom": 114, "cohesive_energy_eV_per_atom": 3.17, "band_gap_eV": 0.0, "states_at_fermi_level_per_eV_per_atom": 0.49, "unenhanced_sommerfeld_coefficient_mJ_per_K2_per_mol_of_atoms": 1.16, "density_g_per_cm3": 12.45, "volume_Å3_per_atom": 24.37, "magnetic_order": "none", "formation_energy_with_spin_orbit_eV_per_atom": 0.031, "band_gap_with_spin_orbit_eV": 0.0, "states_at_fermi_level_with_spin_orbit_per_eV_per_atom": 0.45, "dimensions_of_bonding": 3, "is_polar": false, "nearest_neighbours_Å": {"Au–Te": 2.87, "Au–Bi": 2.93}, "neighbours": {"Au": "3 Te at 2.87 Å and 3 Bi at 2.93 Å", "Bi": "6 Au at 2.93 Å [octahedron]", "Te": "6 Au at 2.87 Å [TeAu₆ octahedron]"}, "shortest_distances_of_other_pairs_Å": {"Au–Au": 3.98}, "lowest_mixture_of_other_formulas": [{"formula": "Au", "share_of_atoms": 0.5}, {"formula": "Bi4Te3", "space_group": "R-3m", "share_of_atoms": 0.292, "formation_energy_eV_per_atom": -0.202, "structure_is_from": "the Materials Project"}, {"formula": "Bi2Te3", "space_group": "R-3m", "share_of_atoms": 0.208, "formation_energy_eV_per_atom": -0.268, "structure_is_from": "the Materials Project"}], "energy_above_that_mixture_meV_per_atom": 114}, "notes_on_the_results": {"notes": ["Through its 3 Te, Au shares edges with 3 Au, and corners with 9 Au (Au–Te–Au 92 to 180°). That count leaves out Bi.", "No lower state came from starting with parallel or opposed spins."], "on_the_method": {"known_error": "On compounds with a large volume per atom in our tests, it missed measured formation enthalpies by 0.06 eV per atom and volumes by 1.7% on average. Its competing phases and elements may have used any of our builds. Put on one zero, their energies agreed within 0.13 meV per atom in nine of ten, but about one magnetic run in fifty ended in another state."}}, "run_times": {"relaxation_and_ground_state": ["The learned potential PET-MAD, first guess at the structure, which DFT may not use (4 atoms): 10 s on 4 vCPUs (Intel Xeon).", "r²SCAN+rVV10 single point, 6 runs: from 8 s (4 atoms, 392 k-points, light settings) to 16 s (8 atoms, 196 k-points, spin-polarised, light settings) on 4 vCPUs (Intel Xeon), summing to 66 s.", "r²SCAN+rVV10 single point, 2 runs (8 atoms, 196 k-points, spin-polarised, light settings): 8 to 12 s each on 16 vCPUs.", "r²SCAN+rVV10 relaxation (4 atoms, 392 k-points, 5 steps): 8 s on 4 vCPUs (AMD EPYC).", "r²SCAN+rVV10 relaxation (4 atoms, 2,048 k-points, 5 steps): 19 s on 16 vCPUs (Intel Xeon).", "r²SCAN+rVV10 single point with band energies (4 atoms, 500 k-points, bands at 213 k-points): 14 s on 4 vCPUs (Intel Xeon).", "r²SCAN+rVV10 single point with density of states (4 atoms, 1,372 k-points): 15 s on 4 vCPUs (AMD EPYC).", "r²SCAN+rVV10+SOC single point with density of states (4 atoms, 1,372 k-points): 10 s on 16 vCPUs (AMD EPYC).", "Together these used 21 vCPU-minutes."]}}